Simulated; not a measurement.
{"formula": "La2Pt2Ag3", "space_group": "C2/m", "property": "electric field gradients and quadrupole couplings", "method": {"name": "r²SCAN", "program": "dft", "known_error": "These runs use's own PAW data, which differ from the ground state's."}, "notes": ["The gradients are for atoms at rest. Vzz is the tensor's principal value of largest size. A coupling is the size of eQVzz/h, for the isotope's tabulated quadrupole moment Q (Stone, IAEA, INDC(NDS)-0833, 2021). A site's number counts its element's sites in the structure's order.", "Spin–orbit coupling is left out, which can move the gradients at and beside Pt. In our tests it moved some heavy elements' by next to nothing, and Bi's in Bi₂Se₃ by over half.", "We haven't compared a gradient at Pt with measurement, so the known error doesn't cover it."], "caution": "Some of these results are doubtful; see the notes after them.", "structure": {"cell": {"a": 10.192, "b": 4.233, "c": 7.262, "beta": 97.54}, "sites": [["La", "4i", 0.3814, 0, 0.664], ["Pt", "4i", 0.0963, 0, 0.6521], ["Ag", "2a", 0, 0, 0], ["Ag", "4i", 0.309, 0, 0.1084]], "relaxed_in": "r²SCAN", "starting_structure": "a calculated one from the Alexandria database"}, "values": {"sites": {"La": {"Vzz_1e21_V_per_m2": 4.83, "asymmetry": 0.64, "isotope": "139La", "quadrupole_coupling_size_MHz": 24.1, "highest_NQR_line_MHz": 4.94}, "Pt": {"Vzz_1e21_V_per_m2": 28.3, "asymmetry": 0.88, "Vzz_axis": "at 71° to its shortest bond (to Pt)"}, "Ag1": {"Vzz_1e21_V_per_m2": -12.2, "asymmetry": 0.17}, "Ag2": {"Vzz_1e21_V_per_m2": 8.55, "asymmetry": 0.47}}}, "ground_state": {"method": "r²SCAN", "program": "dft", "energy_above_hull_meV_per_atom": 58, "magnetic_order": "none"}, "notes_on_the_results": {"notes": ["By Löwdin's projections in the DFT code, Pt's d orbitals hold 9.05 electrons, and dxy + dx²−y² − (dxz + dyz)/2 − dz² is +0.06, with z along the axis of Vzz. These counts move charge from anions to cations, so they compare only between sites with like neighbours, and to about 0.03 electron. A positive imbalance makes Vzz more positive, but uneven p orbitals, which aren't counted, often outweigh it.", "The gradient at Pt is what is left of large parts that cancel.", "At La, Ag1 and Ag2, a coarser mesh of k-points may change the gradient by up to a quarter, or by 0.04 × 10²¹ V/m² where it is small.", "Where the asymmetry is near 1, Vzz's sign and axis say little."]}, "run_times": {"this_property": ["r²SCAN single point with electric field gradients (7 atoms, 2,916 k-points): 49 s on 16 vCPUs (Intel Xeon).", "r²SCAN single point with electric field gradients on a coarser k-mesh as a check (7 atoms, 1,350 k-points): 1.9 min on 4 vCPUs (Intel Xeon).", "r²SCAN single point (7 atoms, 576 k-points): 12 s on 16 vCPUs (AMD EPYC).", "Together these used 24 vCPU-minutes."]}}